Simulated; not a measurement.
{"formula": "Hf4MnCo3", "space_group": "Pmmm", "property": "electric field gradients and quadrupole couplings", "method": {"name": "r²SCAN", "program": "dft", "known_error": "In our tests on 74 crystals, none a known magnet or with a U, 83 quadrupole couplings lay typically 10% from the measured ones, but small ones can be far off, and in four salts with nearly degenerate d orbitals Fe's Mössbauer splittings were mostly 1.6 to 3 times too large."}, "notes": ["The gradients are for atoms at rest. Vzz is the tensor's principal value of largest size. A coupling is the size of eQVzz/h, for the isotope's tabulated quadrupole moment Q (Stone, IAEA, INDC(NDS)-0833, 2021). A site's number counts its element's sites in the structure's order.", "Spin–orbit coupling is left out, which can move the gradients at and beside Hf. In our tests it moved some heavy elements' by next to nothing, and Bi's in Bi₂Se₃ by over half.", "The gradients are those of the magnetic state, whose order, uneven filling of the orbitals or slight distortion can give a site a gradient or an asymmetry that the structure's symmetry forbids. Where it makes a site's atoms differ, the largest is given. An NQR line leaves out the hyperfine field of that order, which would split it.", "The remaining notes are on the crystal's structure and ground state.", "r²SCAN puts the magnetic metals Cr, Fe and Co too low in energy beside many of their compounds, so one that has been made can seem unstable, most of all where that element is among its competing phases.", "r²SCAN can give a metal moments that are too large, or that the real one lacks, and can choose the wrong order."], "caution": "Some of these results are doubtful; see the notes after them.", "values": {"sites": {"Hf1": {"Vzz_1e21_V_per_m2": 6.65, "asymmetry": 0.75, "isotope": "177Hf", "quadrupole_coupling_size_MHz": 542, "highest_NQR_line_MHz": 109}, "Hf2": {"Vzz_1e21_V_per_m2": 4.25, "asymmetry": 0.94, "isotope": "177Hf", "quadrupole_coupling_size_MHz": 346, "highest_NQR_line_MHz": 67.2}, "Hf3": {"Vzz_1e21_V_per_m2": 1.63, "asymmetry": 0.18, "isotope": "177Hf", "quadrupole_coupling_size_MHz": 133, "highest_NQR_line_MHz": 28.4}, "Mn": {"Vzz_1e21_V_per_m2": -2.59, "asymmetry": 0.0, "isotope": "55Mn", "quadrupole_coupling_size_MHz": 20.6, "highest_NQR_line_MHz": 6.19}, "Co1": {"Vzz_1e21_V_per_m2": -0.37, "asymmetry": 0.43, "Vzz_axis": "along c", "isotope": "59Co", "quadrupole_coupling_size_MHz": 3.71, "highest_NQR_line_MHz": 0.78}, "Co2": {"Vzz_1e21_V_per_m2": 1.18, "asymmetry": 0.19, "Vzz_axis": "along a", "isotope": "59Co", "quadrupole_coupling_size_MHz": 12.0, "highest_NQR_line_MHz": 2.55}}}, "structure": {"cell": {"a": 3.157, "b": 4.472, "c": 8.922}, "sites": [["Hf", "1a", 0, 0, 0], ["Hf", "1c", 0, 0, 0.5], ["Hf", "2r", 0, 0.5, 0.2451], ["Mn", "1f", 0.5, 0.5, 0], ["Co", "1h", 0.5, 0.5, 0.5], ["Co", "2s", 0.5, 0, 0.2502]], "relaxed_in": "r²SCAN", "starting_structure": "a calculated one from the Alexandria database"}, "ground_state": {"method": "r²SCAN", "program": "dft", "energy_above_hull_meV_per_atom": 38, "magnetic_order": "ferromagnetic"}, "notes_on_the_results": {"notes": ["At Co1, a coarser mesh of k-points changes the gradient by 10%.", "At Co2, a coarser mesh of k-points changes the gradient by 6%.", "By Löwdin's projections, Co1's d orbitals hold 7.79 electrons, and dxy + dx²−y² − (dxz + dyz)/2 − dz² is −0.02, with z along the axis of Vzz; Co2's d orbitals hold 7.79 electrons, and dxy + dx²−y² − (dxz + dyz)/2 − dz² is +0.01, with z along the axis of Vzz. These counts move charge from anions to cations, so they compare only between sites with like neighbours, and to about 0.03 electron. A positive imbalance makes Vzz more positive, but uneven p orbitals, which aren't counted, often outweigh it.", "At Hf1, Hf2, Hf3 and Mn, a coarser mesh of k-points may change the gradient by up to a quarter, or by 0.04 × 10²¹ V/m² where it is small.", "Where the asymmetry is near 1, Vzz's sign and axis say little."]}, "run_times": {"this_property": ["r²SCAN single point with electric field gradients, 2 runs (8 atoms, spin-polarised): 1.7 min (1,400 k-points) and 3.2 min (3,136 k-points) on 16 vCPUs (AMD EPYC).", "r²SCAN single point (8 atoms, 704 k-points, spin-polarised): 88 s on 16 vCPUs (AMD EPYC).", "Together these used 1.7 vCPU-hours."]}}